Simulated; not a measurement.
{"formula": "Na2SO4", "space_group": "Cmcm", "property": "large polarons", "method": {"name": "r²SCAN, by Fröhlich's model and Feynman's solution of it, from the band masses, the Born charges and the vibrations at Γ", "program": "dft", "known_error": "In our tests on six simple semiconductors and halides, the electrons' coupling lay within 20% of the value that follows from measurements in five (listed by Devreese, arXiv:cond-mat/0004497) and was half of it in CuCl (whose measured phonon we took from memory), and holes, edges of d or f bands and compounds of Pb, Bi or Po weren't tested."}, "notes": ["Masses are in electron masses, at the polar phonons' energy from each band edge, and α is the Fröhlich coupling. The model leaves out short-range forces, which can trap a carrier whatever its α.", "Here k is in the reciprocal vectors of the cell that is given.", "The remaining notes are on the crystal's structure and ground state.", "The gap in r²SCAN is typically 20 to 30% too narrow, by our tests."], "caution": "Some of these results are doubtful; see the notes after them.", "structure": {"cell": {"a": 5.599, "b": 8.876, "c": 6.934}, "sites": [["Na", "4a", 0, 0, 0], ["Na", "4c", 0, 0.3112, 0.25], ["S", "4c", 0, 0.65, 0.25], ["O", "8f", 0, 0.2541, 0.5767], ["O", "8g", 0.216, 0.5517, 0.25]], "relaxed_in": "r²SCAN", "starting_structure": "a measured one from the Crystallography Open Database"}, "values": {"electron_frohlich_coupling": null, "electron_polaron_binding_meV": null, "electron_polaron_mass_m_e": null, "hole_frohlich_coupling": null, "hole_polaron_binding_meV": null, "hole_polaron_mass_m_e": null, "mean_longitudinal_polar_phonon_meV": null}, "ground_state": {"method": "r²SCAN", "program": "dft", "energy_above_hull_meV_per_atom": 0, "magnetic_order": "none"}, "notes_on_the_results": {"notes": ["A polar vibration is so soft that the coupling depends on small errors in the forces. The lowest polar one lies at 28 cm⁻¹, and its kinetic energy is 68% O and 30% Na. Adding (2.5 meV)² to the square of each vibration's energy changes the coupling by more than our limit of 8%.", "ε∞ is 2.22 and ε₀ is too large to be sure of, and 1/ε∞ − 1/ε₀, as a mean over directions, is 0.365. The longitudinal polar modes that screen most lie between 6 and 150 meV. One mean stands for them only roughly. Of all this, only ε∞ counts as a value.", "Electrons, at Γ: the conductivity mass is 0.52, and α uses ⟨√m⟩² = 0.52. Summed over the polar modes, α is 6.63, and with a mean phonon of 29 meV the length √(ħ/2mω) is 15.9 Å. The polaron is bound by 217 meV, and its mass is 5.6. The polaron's binding and mass are unsure, since so strongly coupled a carrier may well trap itself and hop, which a large polaron's model doesn't describe. None of these numbers for the electrons counts as a value, since they rest on that soft vibration.", "Holes, at the zone-boundary point k = (0, 1, 0): the conductivity mass is 3.4, and α uses ⟨√m⟩² = 3.5. Summed over the polar modes, α is 16.92, and with a mean phonon of 29 meV the length √(ħ/2mω) is 6.2 Å. The polaron is bound by 955 meV, and its mass is 5200. The polaron's binding and mass are unsure, since so strongly coupled a carrier may well trap itself and hop, which a large polaron's model doesn't describe. None of these numbers for the holes counts as a value, since they rest on that soft vibration.", "The lowest vibration at Γ, at 28 cm⁻¹, is too near zero to tell whether the crystal would distort."]}, "run_times": {"this_property": ["r²SCAN DFPT Γ-point phonons, permittivity and Born charges with their ground state (14 atoms, 60 k-points, further k-points of its own for the field's response): 24 s on 16 vCPUs (Intel Xeon).", "r²SCAN single point with band energies, 3 runs (14 atoms, 60 k-points): from 10 s to 17 s (both of those: bands at 56 k-points) on 4 vCPUs (Intel Xeon), summing to 37 s.", "Together these used 8.9 vCPU-minutes."]}}